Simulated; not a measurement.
{"formula": "Hf3FeIr2", "space_group": "Cmmm", "property": "relaxed structure and formation energy", "method": {"name": "r²SCAN", "program": "dft", "known_error": "On magnetic metals in our tests, it missed measured formation enthalpies by 0.08 eV per atom and volumes by 2% on average. Its competing phases and elements may have used any of our builds. Put on one zero, their energies agreed within 0.13 meV per atom in nine of ten, but about one magnetic run in fifty ended in another state."}, "notes": ["A learned potential took the relaxation's first steps, and DFT finished it. No distortion of lower symmetry was looked for, except any that an order of spins or orbitals brings, so the crystal may be unstable against one.", "The values with spin–orbit coupling rest on a further run, with no atom moved and the spins started along c. All the others leave it out.", "The hull is built from a list of measured and predicted phases of these elements, in the same method. Most of those were relaxed by a learned potential and then loosely by DFT, which in a few left the potential's cell as it was.", "In our tests the cohesive energies of 22 transition metals missed by 0.4 eV per atom on average, and a compound carries its elements' errors in proportion.", "The states at the Fermi level are averaged over about 0.1 eV.", "A label such as Hf1 counts that element's sites, in the structure's order.", "The formation energy is relative to hcp Hf, ferromagnetic bcc Fe and fcc Ir.", "Our list of phases has no other structure of this formula, so none was compared.", "r²SCAN puts the magnetic metals Cr, Fe and Co too low in energy beside many of their compounds, so one that has been made can seem unstable, most of all where that element is among its competing phases. In our tests, the formation energies of CoSb, Co₂P, Zr₂Co, HfCo₂, FeGe, FeSi and Cr₃Si lay about 0.1 to 0.2 eV per atom above measured ones, but those of Pt's alloys with Cr or Fe (CrPt₃, FePt, FePt₃ and Fe₃Pt) lay about as far below.", "r²SCAN can give a metal moments that are too large, or that the real one lacks, and can choose the wrong order."], "structure": {"cell": {"a": 4.563, "b": 13.696, "c": 6.5}, "sites": [["Hf", "4k", 0, 0, 0.2459], ["Hf", "8n", 0, 0.3308, 0.2425], ["Fe", "4i", 0, 0.1648, 0], ["Ir", "2b", 0.5, 0, 0], ["Ir", "2c", 0.5, 0, 0.5], ["Ir", "4j", 0, 0.1653, 0.5]], "relaxed_in": "r²SCAN", "before_relaxation": {"source": "a calculated one from the Alexandria database", "space_group": "Cmmm", "cell": {"a": 4.588, "b": 13.763, "c": 6.494}, "sites": [["Hf", "4k", 0, 0, 0.2466], ["Hf", "8n", 0, 0.331, 0.2432], ["Fe", "4i", 0, 0.166, 0], ["Ir", "2b", 0.5, 0, 0], ["Ir", "2c", 0.5, 0, 0.5], ["Ir", "4j", 0, 0.1654, 0.5]]}}, "values": {"formation_energy_eV_per_atom": -0.745, "energy_above_hull_meV_per_atom": 49, "cohesive_energy_eV_per_atom": 7.08, "band_gap_eV": 0.0, "states_at_fermi_level_per_eV_per_atom": 0.56, "unenhanced_sommerfeld_coefficient_mJ_per_K2_per_mol_of_atoms": 1.33, "density_g_per_cm3": 15.96, "volume_Å3_per_atom": 16.92, "magnetic_order": "ferromagnetic", "kind_of_order_is_decided_in_this_method": true, "net_moment_μB_per_formula_unit": 1.52, "formation_energy_with_spin_orbit_eV_per_atom": -0.751, "band_gap_with_spin_orbit_eV": 0.0, "states_at_fermi_level_with_spin_orbit_per_eV_per_atom": 0.57, "dimensions_of_bonding": 3, "is_polar": false, "nearest_neighbours_Å": {"Hf–Fe": 2.77, "Hf–Ir": 2.79}, "neighbours": {"Hf1": "2 Fe at 2.77 Å, 6 Ir (2 at 2.79, 2 at 2.80 and 2 at 2.82 Å) and 6 Hf (1 at 3.20, 4 at 3.25 and 1 at 3.30 Å)", "Hf2": "3 Fe at 2.77 Å, 5 Ir at 2.80 to 2.86 Å and 6 Hf at 3.15 to 3.35 Å", "Fe": "8 Hf at 2.77 Å, 4 Ir (2 at 3.21 and 2 at 3.25 Å) and 2 Fe at 3.26 Å", "Ir1": "8 Hf (4 at 2.79 and 4 at 2.80 Å), 4 Fe at 3.21 Å and 2 Ir at 3.25 Å", "Ir2": "8 Hf (4 at 2.82 and 4 at 2.86 Å) and 6 Ir (4 at 3.21 and 2 at 3.25 Å)", "Ir3": "8 Hf (2 at 2.80, 2 at 2.82 and 4 at 2.83 Å), 4 Ir (2 at 3.21 and 2 at 3.25 Å) and 2 Fe at 3.25 Å"}, "lowest_mixture_of_other_formulas": [{"formula": "HfIr", "space_group": "Cmcm", "share_of_atoms": 0.5, "formation_energy_eV_per_atom": -1.053, "structure_is_by_analogy": true}, {"formula": "HfFe2", "space_group": "Fd-3m", "share_of_atoms": 0.25, "formation_energy_eV_per_atom": -0.256, "structure_is_from": "the Materials Project"}, {"formula": "Hf2Ir", "space_group": "Pnma", "share_of_atoms": 0.25, "formation_energy_eV_per_atom": -0.812, "structure_is_from": "OQMD"}], "energy_above_that_mixture_meV_per_atom": 49}, "run_times": {"relaxation_and_ground_state": ["The learned potential PET-OMat, first guess at the structure, which DFT may not use (12 atoms): 8 s on 4 vCPUs (AMD EPYC).", "r²SCAN single point, 2 runs (12 atoms): 24 s (216 k-points, light settings) and 37 s (48 k-points, spin-polarised) on 4 vCPUs (Intel Xeon).", "r²SCAN single point, 23 runs (spin-polarised): from 9 s (12 atoms, 216 k-points, light settings) to 2.5 min (24 atoms, 216 k-points) on 16 vCPUs, summing to 21 min.", "r²SCAN relaxation, 4 runs (spin-polarised): from 37 s (12 atoms, 192 k-points, 4 steps) to 2.3 min (12 atoms, 432 k-points, 5 steps) on 16 vCPUs, summing to 6.4 min.", "r²SCAN single point with band energies (12 atoms, 432 k-points, bands at 214 k-points, spin-polarised): 2.0 min on 16 vCPUs (Intel Xeon).", "r²SCAN single point with density of states (12 atoms, 135 k-points, 1,080-point k-mesh for the density of states, spin-polarised): 32 s on 16 vCPUs (Intel Xeon).", "r²SCAN+SOC single point with density of states (12 atoms, 135 k-points, 1,080-point k-mesh for the density of states): 65 s on 16 vCPUs (AMD EPYC).", "Together these used 8.3 vCPU-hours."]}}